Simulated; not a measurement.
{"formula": "MnMoS4", "space_group": "P-6m2", "property": "electric field gradients and quadrupole couplings", "method": {"name": "r²SCAN+rVV10", "program": "dft", "known_error": "In our tests on 74 crystals, none a known magnet or with a U, 83 quadrupole couplings lay typically 10% from the measured ones, but small ones can be far off, and in four salts with nearly degenerate d orbitals Fe's Mössbauer splittings were mostly 1.6 to 3 times too large."}, "notes": ["The gradients are for atoms at rest. Vzz is the tensor's principal value of largest size. A coupling is the size of eQVzz/h, for the isotope's tabulated quadrupole moment Q (Stone, IAEA, INDC(NDS)-0833, 2021). A site's number counts its element's sites in the structure's order.", "The gradients are those of the magnetic state, whose order, uneven filling of the orbitals or slight distortion can give a site a gradient or an asymmetry that the structure's symmetry forbids. Where it makes a site's atoms differ, the largest is given. An NQR line leaves out the hyperfine field of that order, which would split it.", "The remaining notes are on the crystal's structure and ground state.", "Without a U, the gap in r²SCAN+rVV10 of a compound with moments on an open d shell can be several times too narrow.", "r²SCAN+rVV10 can choose the wrong magnetic order, or give one to a crystal that really has none."], "caution": "The crystal's structure or ground state is in some doubt; see the notes after the results.", "structure": {"cell": {"a": 3.198, "c": 12.05}, "sites": [["Mn", "1a", 0, 0, 0], ["Mo", "1d", "1/3", "2/3", 0.5], ["S", "2h", "1/3", "2/3", 0.1168], ["S", "2i", "2/3", "1/3", 0.3716]], "relaxed_in": "r²SCAN+rVV10", "starting_structure": "a calculated one from the Open Quantum Materials Database"}, "values": {"sites": {"Mn": {"Vzz_1e21_V_per_m2": 2.39, "asymmetry": 0.54, "Vzz_axis": "along c", "isotope": "55Mn", "quadrupole_coupling_size_MHz": 19.1, "highest_NQR_line_MHz": 5.45}, "Mo": {"Vzz_1e21_V_per_m2": -7.88, "asymmetry": 0.07, "isotope": "95Mo", "quadrupole_coupling_size_MHz": 4.19, "highest_NQR_line_MHz": 1.26}, "S1": {"Vzz_1e21_V_per_m2": -1.81, "asymmetry": 0.34, "isotope": "33S", "quadrupole_coupling_size_MHz": 3.04, "highest_NQR_line_MHz": 1.55}, "S2": {"Vzz_1e21_V_per_m2": -5.46, "asymmetry": 0.0, "isotope": "33S", "quadrupole_coupling_size_MHz": 9.16, "highest_NQR_line_MHz": 4.58}}}, "ground_state": {"method": "r²SCAN+rVV10", "program": "dft", "energy_above_hull_meV_per_atom": 85, "magnetic_order": "antiferromagnetic"}, "notes_on_the_results": {"notes": ["By Löwdin's projections, Mn's d orbitals hold 5.58 electrons, and dxy + dx²−y² − (dxz + dyz)/2 − dz² is +0.20, with z along the axis of Vzz. These counts move charge from anions to cations, so they compare only between sites with like neighbours, and to about 0.03 electron. A positive imbalance makes Vzz more positive, but uneven p orbitals, which aren't counted, often outweigh it.", "The remaining notes are on the crystal's structure and ground state.", "The crystal's relaxation moved far from the starting structure.", "The crystal's relaxation began in space group Amm2 with 6 atoms in the primitive cell, and ended within 0.03 Å of the higher symmetry of space group P-6m2.", "A non-collinear magnetic order, of which none was calculated, is likely to be lower.", "In its magnetic order, a distortion strains the crystal by up to 0.3% and shifts atoms by up to 0.04 Å, which is averaged out in the structure that is given."]}, "run_times": {"this_property": ["r²SCAN+rVV10 single point with electric field gradients (24 atoms, 144 k-points, spin-polarised): 1.9 min on 16 vCPUs (AMD EPYC).", "r²SCAN+rVV10 single point (24 atoms, 144 k-points, spin-polarised): 2.3 min on 16 vCPUs (AMD EPYC).", "Together these used 67 vCPU-minutes."]}}